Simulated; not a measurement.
{"formula": "Ce4PaO10", "space_group": "I4/mmm", "property": "relaxed structure and formation energy", "method": {"name": "r²SCAN", "program": "dft", "known_error": "On compounds of Pa to Cm in our tests, with or without rVV10, it missed over 50 measured formation enthalpies by 0.07 to 0.08 eV per atom and 147 volumes by 2.2% on average. Its competing phases and elements may have used any of our builds. Put on one zero, their energies agreed within 0.13 meV per atom in nine of ten, but about one magnetic run in fifty ended in another state."}, "notes": ["A learned potential took the relaxation's first steps, and DFT finished it. No distortion of lower symmetry was looked for, except any that an order of spins or orbitals brings, so the crystal may be unstable against one.", "The values with spin–orbit coupling rest on a further run, with no atom moved and the spins started along c. All the others leave it out. With Pa to Cm we haven't tested the coupling's effect on the formation energy against measurement, and it can differ much between functionals and between programs.", "The hull is built from a list of measured and predicted phases of these elements, in the same method. Most of those were relaxed by a learned potential and then loosely by DFT, which in a few left the potential's cell as it was.", "In our tests the cohesive energies of Th to Cm missed by up to 1 eV per atom.", "The states at the Fermi level are averaged over about 0.1 eV.", "A label such as Ce1 counts that element's sites, in the structure's order.", "The formation energy is relative to fcc Ce, tetragonal Pa and O₂ molecules.", "Few compounds of Pa have been made, so a missing competing phase is likelier than usual.", "r²SCAN leaves the 4f electron of trivalent Ce at the Fermi level, which can make an insulator a metal. A partly filled 4f shell has several states in r²SCAN, and a calculation can end in one that is up to 0.1 eV per atom above the lowest.", "Protactinium has no stable isotope, so this crystal is radioactive.", "Without a U, r²SCAN can turn an insulating oxide or halide with moments into a metal.", "r²SCAN can give a metal moments that are too large, or that the real one lacks, and can choose the wrong order.", "The moment on Ce is the spin alone, without the orbital moment, which opposes the spin and is usually larger."], "caution": "Some of these results are doubtful; see the notes after them.", "structure": {"cell": {"a": 3.848, "c": 27.384}, "sites": [["Ce", "4e", 0, 0, 0.2007], ["Ce", "4e", 0, 0, 0.3972], ["Pa", "2a", 0, 0, 0], ["O", "4d", 0, 0.5, 0.25], ["O", "8g", 0, 0.5, 0.0467], ["O", "8g", 0, 0.5, 0.1497]], "relaxed_in": "r²SCAN", "before_relaxation": {"source": "a guess, made by putting other elements into another crystal's structure, and relaxing or resizing it with learned potentials", "space_group": "I4/mmm", "cell": {"a": 3.847, "c": 27.312}, "sites": [["Ce", "4e", 0, 0, 0.2009], ["Ce", "4e", 0, 0, 0.3972], ["Pa", "2a", 0, 0, 0], ["O", "4d", 0, 0.5, 0.25], ["O", "8g", 0, 0.5, 0.0469], ["O", "8g", 0, 0.5, 0.1493]]}}, "values": {"formation_energy_eV_per_atom": -3.828, "energy_above_hull_meV_per_atom": 15, "cohesive_energy_eV_per_atom": 7.21, "band_gap_eV": 0.0, "states_at_fermi_level_per_eV_per_atom": 0.6, "unenhanced_sommerfeld_coefficient_mJ_per_K2_per_mol_of_atoms": 1.42, "density_g_per_cm3": 7.79, "volume_Å3_per_atom": 13.52, "magnetic_order": "ferromagnetic", "kind_of_order_is_decided_in_this_method": false, "net_moment_μB_per_formula_unit": 1.0, "formation_energy_with_spin_orbit_eV_per_atom": -3.839, "band_gap_with_spin_orbit_eV": 0.0, "states_at_fermi_level_with_spin_orbit_per_eV_per_atom": 0.8, "dimensions_of_bonding": 3, "is_polar": false, "nearest_neighbours_Å": {"Ce–O": 2.31, "Pa–O": 2.31}, "neighbours": {"Ce1": "8 O (4 at 2.35 and 4 at 2.38 Å) [CeO₈ cube]", "Ce2": "8 O (4 at 2.31 and 4 at 2.46 Å) [CeO₈ cube]", "Pa": "8 O at 2.31 Å [PaO₈ cube]", "O1": "4 Ce at 2.35 Å", "O2": "2 Pa at 2.31 Å and 2 Ce at 2.46 Å", "O3": "4 Ce (2 at 2.31 and 2 at 2.38 Å)"}, "shortest_distances_of_other_pairs_Å": {"Ce–Ce": 3.82, "Pa–Pa": 3.85, "Ce–Pa": 3.91}, "lowest_mixture_of_other_formulas": [{"formula": "Ce3PaO8", "space_group": "Pm-3m", "share_of_atoms": 0.8, "formation_energy_eV_per_atom": -3.87, "structure_is_from": "Alexandria"}, {"formula": "CeO2", "space_group": "Fm-3m", "share_of_atoms": 0.2, "formation_energy_eV_per_atom": -3.718, "structure_is_from": "the Materials Project"}], "energy_above_that_mixture_meV_per_atom": 12}, "notes_on_the_results": {"notes": ["Through its 8 O, Ce1 shares edges with 12 Ce. Through its 8 O, Ce2 shares edges with 8 Ce and 4 Pa. Through its 8 O, Pa shares edges with 8 Ce and 4 Pa.", "The crystal lies 15 meV per atom above another structure of this formula, one built by analogy in space group C2/m. That structure has a formation energy of −3.842 eV per atom and 13.5 Å³ per atom, and is listed with 30 atoms in its primitive cell. On its own mesh of k-points, that structure's gap is zero in r²SCAN (a full calculation may find another magnetic order, and a gap that differs by about 1 eV).", "The relaxed crystal is itself among the listed phases, one built by analogy with a form of Ce₄ThO₁₀.", "The magnetic order is undecided, since the lowest states are too close to rank with confidence.", "Its Fermi level lies about 0.2 eV above a gap of about 2.3 eV, with 1 electron between them for every 15 atoms.", "Spin–orbit coupling's change in the states at the Fermi level is so large that it may come from a sharp peak in the density of states, and is then unreliable."]}, "run_times": {"relaxation_and_ground_state": ["The learned potential PET-MAD, first guess at the structure, which DFT may not use (15 atoms): 13 s on 4 vCPUs (AMD EPYC).", "r²SCAN single point, 9 runs (15 atoms, spin-polarised): from 44 s (81 k-points, light settings) to 4.2 min (128 k-points, light settings) on 4 vCPUs, summing to 16 min.", "r²SCAN single point, 11 runs (spin-polarised): from 44 s to 4.3 min (both of those: 30 atoms, 64 k-points, light settings) on 16 vCPUs, summing to 19 min.", "r²SCAN relaxation, 2 runs (15 atoms, 200 k-points, spin-polarised): 2.4 min (7 steps) and 5.2 min (11 steps) on 16 vCPUs (Intel Xeon).", "r²SCAN single point, 3 runs (15 atoms, light settings): from 7 s (128 k-points) to 24 s (128 k-points, spin-polarised) on 4 vCPUs, summing to 45 s.", "r²SCAN single point, 7 runs (spin-polarised): from 6 s (15 atoms, 240 k-points, light settings) to 1.7 min (30 atoms, 120 k-points, light settings) on 16 vCPUs, summing to 5.7 min.", "r²SCAN single point, with its SCF unconverged (30 atoms, 64 k-points, spin-polarised, light settings): 2.8 min on 16 vCPUs (Intel Xeon).", "r²SCAN relaxation, 2 runs (spin-polarised): 20 s (15 atoms, 484 k-points, 4 steps) and 32 s (30 atoms, 96 k-points, 5 steps) on 16 vCPUs (AMD EPYC).", "r²SCAN single point with band energies, 3 runs (15 atoms, 484 k-points, spin-polarised): from 20 s (bands at 28 k-points) to 37 s (bands at 10 k-points) on 16 vCPUs, summing to 81 s.", "r²SCAN single point with density of states (15 atoms, 128 k-points, 1,024-point k-mesh for the density of states, spin-polarised): 13 s on 16 vCPUs (AMD EPYC).", "r²SCAN+SOC single point with density of states (15 atoms, 128 k-points, 1,024-point k-mesh for the density of states): 38 s on 16 vCPUs (AMD EPYC).", "Together these used 11 vCPU-hours."]}}